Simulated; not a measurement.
{"formula": "Y7C2NI12", "space_group": "P-1", "property": "effective masses", "method": {"name": "r²SCAN+rVV10 without spin–orbit coupling or phonons, as the bare bands' conductivity masses, averaged over each edge's carriers at 300 K", "program": "The DFT code and BoltzTraP2 26.3.1", "known_error": "We have no test on bands as narrow as its holes', whose masses depend strongly on the functional, and whose real carriers often hop as small polarons, while in our tests the electrons' masses of 12 semiconductors were 8% off HSE06's."}, "notes": ["A carrier's mass is the harmonic mean over directions.", "The distance to the next band is the least at one k-point, among the states within 0.1 eV of the edge.", "A density-of-states mass gives the effective density of states at 300 K, and can lie under the conductivity mass where a band isn't parabolic.", "Coordinates of k are in the reciprocal axes of the conventional cell.", "The remaining notes are on the crystal's structure and ground state.", "The gap of a halide in r²SCAN+rVV10 is typically 25 to 35% too narrow, by our tests."], "structure": {"cell": {"a": 9.733, "b": 10.329, "c": 16.775, "alpha": 101.3, "beta": 92.84, "gamma": 112.81}, "sites": [["Y", "2i", 0.0188, 0.43, 0.1793], ["Y", "2i", 0.0492, 0.25, 0.6906], ["Y", "2i", 0.1432, 0.4516, 0.9802], ["Y", "2i", 0.1617, 0.5415, 0.3874], ["Y", "2i", 0.2198, 0.761, 0.1495], ["Y", "2i", 0.3702, 0.8876, 0.357], ["Y", "2i", 0.439, 0.568, 0.2358], ["C", "2i", 0.1365, 0.6808, 0.2843], ["C", "2i", 0.2566, 0.6384, 0.2662], ["N", "2i", 0.0593, 0.5487, 0.0842], ["I", "2i", 0.0449, 0.139, 0.8509], ["I", "2i", 0.0655, 0.7549, 0.6963], ["I", "2i", 0.112, 0.3993, 0.5489], ["I", "2i", 0.1602, 0.0322, 0.4136], ["I", "2i", 0.2064, 0.8255, 0.9692], ["I", "2i", 0.2296, 0.2862, 0.109], ["I", "2i", 0.2913, 0.5344, 0.8123], ["I", "2i", 0.3222, 0.1498, 0.662], ["I", "2i", 0.3756, 0.8016, 0.5208], ["I", "2i", 0.4093, 0.4267, 0.376], ["I", "2i", 0.4553, 0.0636, 0.2307], ["I", "2i", 0.4767, 0.6825, 0.0745]], "relaxed_in": "r²SCAN+rVV10", "starting_structure": "a measured one from the Crystallography Open Database"}, "values": {"electron_mass_mₑ": 1.9, "electron_masses_by_direction_mₑ": {"at 7° from [111]": 1.1, "at 17° from [11−1]": 1.7, "at 11° from [1−10]": 14}, "electron_density_of_states_mass_mₑ": 2.1, "effective_density_of_conduction_states_at_300_K_per_cm3": 7.7e+19, "conduction_bottom_at": "zone-boundary point k = (0.5, 0, −0.5)", "distance_to_the_next_conduction_band_eV": 0.12, "hole_mass_mₑ": 9.0, "hole_masses_by_direction_mₑ": {"along a": 4.4, "at 29° from b": 18, "at 17° from the normal to the ab plane": 21}, "hole_density_of_states_mass_mₑ": 5.9, "effective_density_of_valence_states_at_300_K_per_cm3": 3.6e+20, "valence_top_at": "zone-boundary point k = (0.5, 0, 0)", "distance_to_the_next_valence_band_eV": 0.0}, "ground_state": {"method": "r²SCAN+rVV10", "program": "dft", "energy_above_hull_meV_per_atom": 0, "magnetic_order": "none"}, "run_times": {"this_property": ["r²SCAN+rVV10 single point with band energies, 5 runs (44 atoms, 8 k-points): from 81 s (bands at 26 k-points) to 16 min (bands at 320 k-points) on 16 vCPUs, summing to 31 min.", "BoltzTraP2, band interpolation and Boltzmann transport (44 atoms, 6 bands, 419 irreducible k-points): 5 s on 4 vCPUs (AMD EPYC).", "Together these used 8.2 vCPU-hours."]}}